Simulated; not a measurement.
{"formula": "Hf2RhAs", "space_group": "P2_1/m", "property": "relaxed structure and formation energy", "method": {"name": "r²SCAN", "program": "dft", "known_error": "On compounds other than oxides and halides in our tests, it missed measured formation enthalpies by 0.06 eV per atom and volumes by 1.6% on average. Its competing phases and elements may have used any of our builds. Put on one zero, their energies agreed within 0.13 meV per atom in nine of ten, but about one magnetic run in fifty ended in another state."}, "notes": ["A learned potential took the relaxation's first steps, and DFT finished it. No distortion of lower symmetry was looked for, except any that an order of spins or orbitals brings, so the crystal may be unstable against one.", "The values with spin–orbit coupling rest on a further run, with no atom moved. All the others leave it out.", "The hull is built from a list of measured and predicted phases of these elements, in the same method. Most of those were relaxed by a learned potential and then loosely by DFT, which in a few left the potential's cell as it was.", "In our tests the cohesive energies of 22 transition metals missed by 0.4 eV per atom on average, and a compound carries its elements' errors in proportion.", "The states at the Fermi level are averaged over about 0.1 eV.", "A label such as Hf1 counts that element's sites, in the structure's order.", "The formation energy is relative to hcp Hf, fcc Rh and black As (not its usual form).", "Our list of phases has no other structure of this formula, so none was compared."], "values": {"formation_energy_eV_per_atom": -0.956, "energy_above_hull_meV_per_atom": 93, "cohesive_energy_eV_per_atom": 6.21, "band_gap_eV": 0.0, "states_at_fermi_level_per_eV_per_atom": 0.59, "unenhanced_sommerfeld_coefficient_mJ_per_K2_per_mol_of_atoms": 1.39, "density_g_per_cm3": 12.07, "volume_Å3_per_atom": 18.4, "magnetic_order": "none", "formation_energy_with_spin_orbit_eV_per_atom": -0.956, "band_gap_with_spin_orbit_eV": 0.0, "states_at_fermi_level_with_spin_orbit_per_eV_per_atom": 0.59, "dimensions_of_bonding": 3, "is_polar": false, "nearest_neighbours_Å": {"Rh–As": 2.59, "Hf–Rh": 2.69, "Hf–As": 2.7}, "neighbours": {"Hf1": "4 As (1 at 2.70, 2 at 2.80 and 1 at 2.94 Å), 3 Rh (2 at 2.72 and 1 at 3.03 Å) and 7 Hf at 3.38 to 3.68 Å", "Hf2": "4 Rh (1 at 2.69, 2 at 2.71 and 1 at 3.05 Å), 3 As (2 at 2.84 and 1 at 3.05 Å) and 6 Hf (2 at 3.30, 2 at 3.43 and 2 at 3.54 Å)", "Rh": "2 As at 2.59 Å and 7 Hf at 2.69 to 3.05 Å", "As": "2 Rh at 2.59 Å and 7 Hf at 2.70 to 3.05 Å"}, "shortest_distances_of_other_pairs_Å": {"Rh–Rh": 3.8}, "lowest_mixture_of_other_formulas": [{"formula": "HfAs", "space_group": "P6_3/mmc", "share_of_atoms": 0.5, "formation_energy_eV_per_atom": -1.151, "structure_is_from": "the Materials Project"}, {"formula": "HfRh", "space_group": "Cmcm", "share_of_atoms": 0.5, "formation_energy_eV_per_atom": -0.946, "structure_is_by_analogy": true}], "energy_above_that_mixture_meV_per_atom": 93}, "structure": {"cell": {"a": 5.378, "b": 3.804, "c": 7.645, "beta": 109.76}, "sites": [["Hf", "2e", 0.1952, 0.25, 0.4173], ["Hf", "2e", 0.7331, 0.25, 0.9363], ["Rh", "2e", 0.13, 0.25, 0.7961], ["As", "2e", 0.6152, 0.25, 0.2994]], "relaxed_in": "r²SCAN", "before_relaxation": {"source": "a calculated one from the Alexandria database", "space_group": "P2_1/m", "cell": {"a": 5.412, "b": 3.833, "c": 7.65, "beta": 110.32}, "sites": [["Hf", "2e", 0.1967, 0.25, 0.4181], ["Hf", "2e", 0.7335, 0.25, 0.9346], ["Rh", "2e", 0.1333, 0.25, 0.7987], ["As", "2e", 0.6157, 0.25, 0.3005]]}}, "notes_on_the_results": {"notes": ["Through its 4 As, Hf1 shares edges with 5 Hf, and corners with 14 Hf (Hf–As–Hf 76 to 159°). Through its 3 As, Hf2 shares edges with 3 Hf, and corners with 12 Hf (Hf–As–Hf 76 to 159°). That count leaves out Rh.", "No lower state came from starting with parallel or opposed spins."]}, "run_times": {"relaxation_and_ground_state": ["The learned potential PET-MAD, first guess at the structure, which DFT may not use (8 atoms): 17 s on 4 vCPUs (Intel Xeon).", "r²SCAN single point, 8 runs (8 atoms): from 19 s (240 k-points, light settings) to 72 s (240 k-points, spin-polarised, light settings) on 4 vCPUs (Intel Xeon), summing to 4.9 min.", "r²SCAN single point, 5 runs: from 9 s (8 atoms, 630 k-points) to 41 s (16 atoms, 120 k-points, spin-polarised, light settings) on 16 vCPUs, summing to 2.0 min.", "r²SCAN relaxation (8 atoms, 270 k-points, 6 steps): 21 s on 16 vCPUs (Intel Xeon).", "r²SCAN single point with band energies (8 atoms, 288 k-points, bands at 416 k-points): 14 s on 16 vCPUs (AMD EPYC).", "r²SCAN single point with density of states (8 atoms, 150 k-points, 1,200-point k-mesh for the density of states): 8 s on 16 vCPUs (AMD EPYC).", "r²SCAN+SOC single point with density of states (8 atoms, 150 k-points, 1,200-point k-mesh for the density of states): 40 s on 16 vCPUs (Intel Xeon).", "Together these used 76 vCPU-minutes."]}}